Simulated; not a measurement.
{"series": "Cd in Si", "what_changes": "the dopant's concentration, and with it the shape of its ordered array", "about": "These values are gathered from the members' own records, and the series may have further members that aren't given here. A pair of members is compared in the methods that have both. The methods disagree on it if two put it in opposite orders, each by more than any stated margin, and it's otherwise too close to tell if one is within that margin. Signs are counted likewise. A percentage is null where the mean size is within the margin. Agreement between methods doesn't show that they're right.", "quantities": [{"quantity": "the lattice's mean linear strain over the dopants' density, in Å³", "methods_and_checks": ["r²SCAN in VASP 6.6.1 (our patched build): the stress of an ordered supercell, relaxed at the undoped lattice, over the host's stiffness. Against measured lattices, for 17 dopants in Si, Ge, diamond, GaAs, GaSb and two oxides, the median error in the strain over the dopants' density was 0.25 Å³, or 9%, with every sign right, which passed our check. In those oxides, Nb's in SrTiO₃ was 1% too large, and Sn's in In₂O₃ 37% too small. It has no layered host."], "members": [{"member": "0.781% of the Si sites (3.9×10²⁰ cm⁻³)", "note": "In r²SCAN, TASK and LAK it has a moment. In r²SCAN, TASK and LAK its carriers are neither clearly free nor clearly bound. In r²SCAN, TASK and LAK a band edge isn't well defined.", "r²SCAN": 3.28}, {"member": "1.56% of the Si sites (7.7×10²⁰ cm⁻³)", "note": "In HSE06, r²SCAN, TASK and LAK it has a moment. In HSE06, r²SCAN, TASK and LAK its carriers are neither clearly free nor clearly bound. In HSE06, r²SCAN, TASK and LAK a band edge isn't well defined.", "r²SCAN": 3.26}, {"member": "3.12% of the Si sites (1.5×10²¹ cm⁻³)", "note": "In HSE06 it has a moment. In HSE06, r²SCAN, TASK and LAK its carriers are neither clearly free nor clearly bound. In HSE06, r²SCAN, TASK and LAK a band edge isn't well defined.", "r²SCAN": 3.11}]}]}